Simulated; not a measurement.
{"formula": "Eu2Mo3O12", "space_group": "C2/c", "property": "effective masses", "method": {"name": "r²SCAN without spin–orbit coupling or phonons, as the bare bands' conductivity masses, averaged over each edge's carriers at 300 K", "program": "The DFT code and BoltzTraP2 26.3.1"}, "notes": ["A carrier's mass is the harmonic mean over directions.", "The distance to the next band is the least at one k-point, among the states within 0.1 eV of the edge.", "A density-of-states mass is that of one band with both spins which would hold as many carriers.", "Spin–orbit coupling on its heavy atoms can change the masses markedly.", "The moments are held in their order, which a real crystal may have lost at 300 K. Another order, even of nearly the same energy, can halve or double a heavy mass.", "Values are capped at 50 mₑ. A heavier mass is only rough, and the interpolation's noise can make it far too light.", "Coordinates of k are in the reciprocal axes of the conventional cell.", "The remaining notes are on the crystal's structure and ground state.", "r²SCAN puts Eu's filled 4f levels too high, which narrows the gap of a compound of divalent Eu or closes it, and its volume can be 5% too small. It also binds trivalent Eu too weakly, by about 0.6 eV for each Eu atom beyond its usual error, in our test against measurement.", "Beside the open 4f shell of trivalent Ce, Eu or Yb, the gap in r²SCAN usually opens at the 4f levels, and was 4 to 8 times too narrow in our tests on five oxides.", "r²SCAN can choose the wrong magnetic order, or give one to a crystal that really has none."], "caution": "Some of these results are doubtful; see the notes after them.", "structure": {"cell": {"a": 7.437, "b": 11.438, "c": 11.746, "beta": 108.61}, "sites": [["Eu", "8f", 0.1704, 0.1261, 0.0886], ["Mo", "4e", 0, 0.8762, 0.25], ["Mo", "8f", 0.1628, 0.3755, 0.5748], ["O", "8f", 0.0131, 0.0436, 0.8853], ["O", "8f", 0.0562, 0.291, 0.9545], ["O", "8f", 0.1243, 0.2032, 0.4013], ["O", "8f", 0.1471, 0.4741, 0.457], ["O", "8f", 0.2021, 0.45, 0.7119], ["O", "8f", 0.1993, 0.2136, 0.7807]], "relaxed_in": "r²SCAN", "starting_structure": "a measured one from the Crystallography Open Database"}, "values": {"electron_mass_mₑ": 38, "electron_masses_by_direction_mₑ": {"at 3° from the normal to the bc plane": 21, "at 3° from c": 35, "along b": "over 50"}, "electron_density_of_states_mass_mₑ": 15, "effective_density_of_conduction_states_at_300_K_per_cm3": 1.4e+21, "conduction_bottom_at": "near k = (0.57, 0, −0.17)", "distance_to_the_next_conduction_band_of_its_spin_eV": 0.0, "distance_to_the_conduction_bottom_of_the_other_spin_eV": 3.16, "hole_mass_mₑ": 10, "hole_masses_by_direction_mₑ": {"at 3° from [101]": 8.2, "at 22° from a": 11, "along b": 14}, "hole_density_of_states_mass_mₑ": 7.3, "effective_density_of_valence_states_at_300_K_per_cm3": 5e+20, "valence_top_at": "Γ", "distance_to_the_next_valence_band_of_its_spin_eV": 0.0, "distance_to_the_valence_top_of_the_other_spin_eV": 0.14}, "ground_state": {"method": "r²SCAN", "program": "dft", "energy_above_hull_meV_per_atom": 0, "magnetic_order": "ferromagnetic", "kind_of_order_is_decided_in_this_method": false}, "notes_on_the_results": {"notes": ["Electrons, whose edge lies at a point near k = (0.57, 0, −0.17): 21.3 mₑ at 3° from the normal to the bc plane, 35.1 at 3° from c and 250 along b, with a harmonic mean of 37.7. Their density-of-states mass, that of one band with both spins which would hold as many carriers as all their valleys do, is 14.5 mₑ. At the edge's own wavevector, the next band of its spin lies 0.05 eV higher. Among the states within 0.1 eV of the edge, that vertical distance falls to zero. The other spin's edge lies about 3.16 eV higher.", "HSE06 puts the conduction bottom at Γ, so the electrons' masses may differ from these.", "The gap of these bands, 0.57 eV, is well under HSE06's, 3.13, so their edges may be other states than the real ones, or have other shapes.", "The remaining notes are on the crystal's structure and ground state.", "Its Eu has a moment of about 6 μB, which marks it as trivalent, or nearly so. The real trivalent ion has no moment in its ground state, since its orbital moment, which is left out here, cancels its spin. r²SCAN also puts its one empty majority-spin 4f level at or just above the Fermi level, which closes any real gap or makes it far too narrow.", "The magnetic order is undecided, since the lowest states are too close to rank with confidence."], "on_the_method": {"known_error": "We have no test on magnets or on bands as narrow as its electrons' and holes', whose masses depend strongly on the functional, and whose real carriers often hop as small polarons."}}, "run_times": {"this_property": ["r²SCAN single point with band energies, 9 runs (34 atoms, 96 k-points, spin-polarised): from 42 s (bands at 1 k-point) to 2.3 min (bands at 160 k-points) on 16 vCPUs (AMD EPYC), summing to 15 min.", "BoltzTraP2, band interpolation and Boltzmann transport (34 atoms, 30 bands, 280 irreducible k-points): 12 s on 4 vCPUs (AMD EPYC).", "Together these used 4.0 vCPU-hours."]}}